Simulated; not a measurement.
{"material": "amorphous La₀.₈Hf₀.₂O₁.₃₇N₀.₁₅ on Si", "family": "amorphous insulators on silicon, germanium and other cubic channels", "design": {"channel": "Si", "host": "La", "guest": "Hf", "share": 0.2, "nitrogen": 0.1}, "what": "one periodic stack of amorphous La₀.₈Hf₀.₂O₁.₃₇N₀.₁₅ and Si(001), with two interfaces", "formula": "Hf8La32N8O68Si88", "method": "A stack is periodic, with two abrupt interfaces on Si(001), and has no native oxide, interlayer, hydrogen or fixed charge. The insulator has just enough extra anions to take the electrons of the faces' cut bonds. The insulator was melted and quenched between the faces by the learned potential PET-MAD, with every mass set to 25 u, under restraints that keep the channel whole, its back bonds free of anions, the anions apart and the film unpolarised. Then r²SCAN relaxed it for up to about eight steps at one k-point, with the channel's inner planes held, and lined up the two sides by the potentials at their atoms. The insulator's edges are medians over 6 cells of the glass alone, which PET-MAD quenched and r²SCAN relaxed. They are from PBE0 with 1/ε∞ of exact exchange, in one snapshot of PET-MAD's zero-point and 300 K vibrations. The channel's edges are HSE06's at r²SCAN's lattice, with the valence edge raised as spin–orbit coupling raises r²SCAN's. The code is our DFT code, but for the channel's lattice and spin–orbit shift and the glass's ε∞, which are VASP's.", "check_against_measurements": {"summary": "This method failed its check, against internal photoemission from one group on 12 channels and photoemission from seven groups on silicon. Between channels, a change in the insulator's conduction edge over the channel's valence edge was 0.68 eV off (root mean square), where 0.5 was allowed and predicting no change gives 0.70. A change of insulator was 0.69 eV off for electrons, against 0.64, and 0.87 for holes, against 0.92. Without silica, both were about twice as far off as predicting no change. Against internal photoemission, the conduction edges of insulators other than silica lay 0.5 eV too low on silicon, on average, and 0.5 eV too high on germanium. Barriers for holes were 0.7 eV too high on average, and Al₂O₃'s and HfO₂'s on silicon 0.9 to 2.3 eV too high. Nine of the alloy channels weren't compared, SiGe among them. The channel's gap, which the barrier for electrons subtracts, is unchecked, as are the density, the permittivity and the bonds.", "properties": {}}, "caveats": ["The potential feels no long-range field, and it sets where the ions near the interface end up, and so the interface's dipole. Melting eight pairs again in r²SCAN moved their mean barriers by up to 0.7 eV, and the standard errors leave that out.", "A stack has a gap if r²SCAN gives it over 0.3 eV at its one k-point. The others are averaged in, and the mean is unsound if they are the majority.", "By our own rule, a cell is partly crystallised if its cations' strongest Bragg peak is over half a perfect crystal's. Glassy ones have 0.15 to 0.4 of it, and some lie between.", "The hybrid's gaps of these glasses can miss those of real films by about 2 eV either way. Silica's is 9.9 eV against a measured 8.9 (Afanas'ev and Stesmans, 2000)."], "against_photoemission": "This very pair wasn't compared. In the check's AlLaO₃ on Si, the insulator's conduction edge over the channel's valence edge is within 0.1 eV of one group's measured value, and the barrier for holes is 0.36 eV above what follows from that group's gap of the insulator. In the check's LaLuO₃ on Si, the insulator's conduction edge over the channel's valence edge is 0.12 eV below one group's measured value, and the barrier for holes is 0.21 eV above what follows from that group's gap of the insulator. In the check's LaScO₃ on Si, the insulator's conduction edge over the channel's valence edge is 0.18 eV below one group's measured value, and the barrier for holes is within 0.1 eV of what follows from that group's gap of the insulator. Nitrogen moves the valence edge, and this design may miss by another amount.", "this_stack": {"electron_barrier_ev": 1.325, "hole_barrier_ev": 1.638, "r2scan_gap_at_one_k_point_ev": 1.082}, "mean_of_all_stacks": {"electron_barrier_ev": 1.389, "hole_barrier_ev": 1.575, "percent_with_a_gap": 70.0}, "partly_crystallised": false, "strongest_bragg_peak_of_the_cations": 0.239, "mean_atom_of_the_channel_faces": {"bonds_to_insulator_anions": 2.0, "bonds_to_insulator_cations": 0.0, "bonds_along_the_face": 0.0, "share_with_under_four_bonds": 0.0}, "largest_force_left_ev_angstrom": 0.109, "quench_ps": 13.8, "structure_from_learned_potential": {"lattice_angstrom": [[10.88, 0.0, 0.0], [0.0, 10.88, 0.0], [0.0, 0.0, 31.552]], "sites_fractional": [["Si", 0.0273, 0.0186, 0.4341], ["Si", 0.2226, 0.2369, 0.4342], ["Si", 0.9732, 0.4804, 0.4358], ["Si", 0.2721, 0.7767, 0.4305], ["Si", 0.485, 0.9764, 0.4309], ["Si", 0.7596, 0.284, 0.4285], ["Si", 0.52, 0.525, 0.4321], ["Si", 0.735, 0.7309, 0.4307], ["Si", 0.1191, 0.3781, 0.3907], ["Si", 0.3737, 0.1281, 0.3918], ["Si", 0.1292, 0.8816, 0.3881], ["Si", 0.3744, 0.6272, 0.389], ["Si", 0.6214, 0.3852, 0.3856], ["Si", 0.8738, 0.1262, 0.392], ["Si", 0.6274, 0.8735, 0.3875], ["Si", 0.8797, 0.6248, 0.3895], ["Si", 0.9984, 0.25, 0.3464], ["Si", 0.2534, 0.0049, 0.345], ["Si", 0.0021, 0.7527, 0.3461], ["Si", 0.2487, 0.4993, 0.3465], ["Si", 0.4977, 0.2503, 0.346], ["Si", 0.7529, 0.0021, 0.346], ["Si", 0.5002, 0.7495, 0.3446], ["Si", 0.753, 0.505, 0.3442], ["Si", 0.125, 0.125, 0.3017], ["Si", 0.375, 0.375, 0.3017], ["Si", 0.125, 0.625, 0.3017], ["Si", 0.375, 0.875, 0.3017], ["Si", 0.625, 0.125, 0.3017], ["Si", 0.875, 0.375, 0.3017], ["Si", 0.625, 0.625, 0.3017], ["Si", 0.875, 0.875, 0.3017], ["Si", 0.0, 0.0, 0.2586], ["Si", 0.25, 0.25, 0.2586], ["Si", 0.0, 0.5, 0.2586], ["Si", 0.25, 0.75, 0.2586], ["Si", 0.5, 0.0, 0.2586], ["Si", 0.75, 0.25, 0.2586], ["Si", 0.5, 0.5, 0.2586], ["Si", 0.75, 0.75, 0.2586], ["Si", 0.125, 0.375, 0.2155], ["Si", 0.375, 0.125, 0.2155], ["Si", 0.125, 0.875, 0.2155], ["Si", 0.375, 0.625, 0.2155], ["Si", 0.625, 0.375, 0.2155], ["Si", 0.875, 0.125, 0.2155], ["Si", 0.625, 0.875, 0.2155], ["Si", 0.875, 0.625, 0.2155], ["Si", 0.0, 0.25, 0.1724], ["Si", 0.25, 0.0, 0.1724], ["Si", 0.0, 0.75, 0.1724], ["Si", 0.25, 0.5, 0.1724], ["Si", 0.5, 0.25, 0.1724], ["Si", 0.75, 0.0, 0.1724], ["Si", 0.5, 0.75, 0.1724], ["Si", 0.75, 0.5, 0.1724], ["Si", 0.125, 0.125, 0.1293], ["Si", 0.375, 0.375, 0.1293], ["Si", 0.125, 0.625, 0.1293], ["Si", 0.375, 0.875, 0.1293], ["Si", 0.625, 0.125, 0.1293], ["Si", 0.875, 0.375, 0.1293], ["Si", 0.625, 0.625, 0.1293], ["Si", 0.875, 0.875, 0.1293], ["Si", 0.0032, 0.9953, 0.0845], ["Si", 0.2489, 0.2514, 0.0855], ["Si", 0.0035, 0.4986, 0.0863], ["Si", 0.2501, 0.7515, 0.086], ["Si", 0.5028, 0.9948, 0.0862], ["Si", 0.7495, 0.2484, 0.0863], ["Si", 0.4949, 0.5037, 0.0851], ["Si", 0.7514, 0.7501, 0.085], ["Si", 0.132, 0.3814, 0.0405], ["Si", 0.3701, 0.1157, 0.0453], ["Si", 0.1293, 0.8705, 0.0402], ["Si", 0.37, 0.63, 0.0403], ["Si", 0.62, 0.3742, 0.0445], ["Si", 0.8733, 0.1188, 0.0424], ["Si", 0.6244, 0.8699, 0.0397], ["Si", 0.8828, 0.627, 0.0441], ["Si", 0.9775, 0.2724, 0.0044], ["Si", 0.2706, 0.9822, 0.9965], ["Si", 0.0261, 0.724, 0.9968], ["Si", 0.2309, 0.5319, 0.9928], ["Si", 0.5118, 0.2221, 0.0056], ["Si", 0.7261, 0.0182, 0.9974], ["Si", 0.4741, 0.7714, 0.9956], ["Si", 0.7647, 0.488, 0.005], ["La", 0.3519, 0.3462, 0.8249], ["La", 0.2542, 0.5257, 0.5022], ["O", 0.7615, 0.9822, 0.9484], ["La", 0.7689, 0.4002, 0.5216], ["O", 0.6494, 0.7073, 0.8623], ["La", 0.2238, 0.2777, 0.9284], ["O", 0.8234, 0.1998, 0.5374], ["O", 0.3557, 0.5332, 0.7318], ["La", 0.3061, 0.774, 0.61], ["La", 0.8352, 0.1909, 0.6091], ["O", 0.486, 0.1615, 0.713], ["N", 0.633, 0.5925, 0.5736], ["O", 0.9154, 0.5931, 0.899], ["O", 0.6718, 0.9316, 0.5478], ["O", 0.8934, 0.9592, 0.7966], ["O", 0.6244, 0.6318, 0.4469], ["La", 0.4297, 0.7307, 0.8815], ["O", 0.6753, 0.2381, 0.4693], ["O", 0.4444, 0.8404, 0.5604], ["O", 0.4653, 0.9325, 0.8642], ["Hf", 0.9156, 0.0327, 0.7367], ["O", 0.4767, 0.5043, 0.8627], ["O", 0.8895, 0.7398, 0.5831], ["O", 0.8786, 0.432, 0.7495], ["La", 0.8655, 0.3992, 0.9156], ["O", 0.2001, 0.3403, 0.7656], ["O", 0.2158, 0.0482, 0.9539], ["O", 0.9932, 0.1894, 0.7708], ["O", 0.0736, 0.6367, 0.7467], ["N", 0.2025, 0.9439, 0.6402], ["La", 0.0403, 0.4609, 0.8094], ["O", 0.1407, 0.6788, 0.6468], ["La", 0.6742, 0.305, 0.7201], ["La", 0.845, 0.6322, 0.7237], ["Hf", 0.1122, 0.1114, 0.6391], ["N", 0.1243, 0.6248, 0.9706], ["N", 0.7216, 0.5308, 0.9561], ["O", 0.6706, 0.0638, 0.6258], ["O", 0.2324, 0.8068, 0.892], ["O", 0.0279, 0.5419, 0.48], ["Hf", 0.5112, 0.4637, 0.5916], ["O", 0.6189, 0.1239, 0.9881], ["O", 0.2113, 0.7243, 0.4737], ["O", 0.109, 0.6353, 0.8428], ["O", 0.9795, 0.0274, 0.6051], ["La", 0.7063, 0.849, 0.8114], ["O", 0.5612, 0.311, 0.7939], ["Hf", 0.7904, 0.6132, 0.6118], ["O", 0.8615, 0.3735, 0.8409], ["La", 0.6645, 0.9469, 0.6869], ["O", 0.0564, 0.1035, 0.8748], ["O", 0.8762, 0.8742, 0.7042], ["O", 0.1264, 0.1263, 0.4471], ["O", 0.5615, 0.8691, 0.749], ["La", 0.0401, 0.8016, 0.8011], ["O", 0.3077, 0.4678, 0.9541], ["O", 0.1442, 0.6566, 0.5546], ["La", 0.47, 0.2251, 0.5041], ["La", 0.5898, 0.7485, 0.5223], ["La", 0.9925, 0.3437, 0.6984], ["O", 0.3859, 0.8683, 0.4454], ["O", 0.0114, 0.2352, 0.9553], ["La", 0.5327, 0.0918, 0.7835], ["O", 0.8781, 0.4716, 0.5787], ["O", 0.7055, 0.6979, 0.664], ["N", 0.9624, 0.7972, 0.9555], ["N", 0.742, 0.102, 0.7384], ["O", 0.0685, 0.2816, 0.6188], ["O", 0.9227, 0.5614, 0.6572], ["O", 0.9791, 0.1201, 0.6827], ["O", 0.4506, 0.26, 0.9605], ["O", 0.583, 0.3341, 0.5563], ["La", 0.9915, 0.9997, 0.9342], ["O", 0.5201, 0.7118, 0.9505], ["La", 0.0827, 0.5007, 0.6062], ["O", 0.6671, 0.309, 0.9028], ["O", 0.4678, 0.4795, 0.4778], ["La", 0.766, 0.7296, 0.9276], ["Hf", 0.2052, 0.6151, 0.7045], ["O", 0.6888, 0.0606, 0.8442], ["La", 0.0032, 0.7463, 0.5115], ["N", 0.8606, 0.3838, 0.4503], ["Hf", 0.5362, 0.9901, 0.5877], ["La", 0.5757, 0.1152, 0.9046], ["La", 0.8812, 0.1517, 0.8331], ["La", 0.5216, 0.65, 0.7057], ["O", 0.646, 0.5459, 0.7507], ["O", 0.1155, 0.9721, 0.7482], ["O", 0.3805, 0.8852, 0.9815], ["La", 0.5275, 0.4521, 0.9337], ["O", 0.9775, 0.9535, 0.4773], ["O", 0.3445, 0.4997, 0.5704], ["O", 0.8489, 0.7005, 0.7943], ["O", 0.9773, 0.8443, 0.8746], ["O", 0.3769, 0.198, 0.8819], ["La", 0.7713, 0.0411, 0.4951], ["Hf", 0.07, 0.7047, 0.9027], ["La", 0.2651, 0.0156, 0.8639], ["O", 0.4763, 0.9107, 0.6442], ["O", 0.3318, 0.7488, 0.6915], ["La", 0.3337, 0.9653, 0.6987], ["O", 0.5044, 0.4521, 0.6558], ["N", 0.3146, 0.112, 0.797], ["La", 0.6728, 0.4873, 0.8209], ["O", 0.2719, 0.302, 0.4775], ["O", 0.1795, 0.4512, 0.6759], ["O", 0.548, 0.0238, 0.4744], ["O", 0.4392, 0.1199, 0.5631], ["O", 0.8685, 0.3752, 0.9957], ["Hf", 0.1727, 0.1511, 0.7592], ["O", 0.1718, 0.3678, 0.8648], ["La", 0.9941, 0.8409, 0.6404], ["O", 0.7801, 0.7813, 0.4773], ["O", 0.8024, 0.3219, 0.6662], ["O", 0.2196, 0.1665, 0.6952], ["La", 0.3556, 0.3409, 0.6994]]}, "structure_after_r2scan": {"lattice_angstrom": [[10.88, 0.0, 0.0], [0.0, 10.88, 0.0], [0.0, 0.0, 31.552]], "sites_fractional": [["Si", 0.0277, 0.0183, 0.433], ["Si", 0.2233, 0.2347, 0.4331], ["Si", 0.9716, 0.4774, 0.4354], ["Si", 0.2694, 0.7747, 0.4287], ["Si", 0.4829, 0.9727, 0.43], ["Si", 0.7574, 0.2808, 0.4278], ["Si", 0.5197, 0.5268, 0.431], ["Si", 0.7373, 0.7295, 0.4292], ["Si", 0.1185, 0.3766, 0.3906], ["Si", 0.3745, 0.127, 0.3913], ["Si", 0.1276, 0.8813, 0.3869], ["Si", 0.3735, 0.6267, 0.3879], ["Si", 0.6203, 0.384, 0.3854], ["Si", 0.8735, 0.1255, 0.3915], ["Si", 0.6275, 0.8728, 0.387], ["Si", 0.8812, 0.6229, 0.3888], ["Si", 0.9982, 0.2493, 0.346], ["Si", 0.2535, 0.0047, 0.3445], ["Si", 0.0014, 0.7519, 0.3453], ["Si", 0.2477, 0.4977, 0.346], ["Si", 0.4974, 0.25, 0.3455], ["Si", 0.7527, 0.0016, 0.3456], ["Si", 0.5004, 0.7488, 0.3441], ["Si", 0.7524, 0.5041, 0.3439], ["Si", 0.125, 0.125, 0.3017], ["Si", 0.375, 0.375, 0.3017], ["Si", 0.125, 0.625, 0.3017], ["Si", 0.375, 0.875, 0.3017], ["Si", 0.625, 0.125, 0.3017], ["Si", 0.875, 0.375, 0.3017], ["Si", 0.625, 0.625, 0.3017], ["Si", 0.875, 0.875, 0.3017], ["Si", 0.0, 0.0, 0.2586], ["Si", 0.25, 0.25, 0.2586], ["Si", 0.0, 0.5, 0.2586], ["Si", 0.25, 0.75, 0.2586], ["Si", 0.5, 0.0, 0.2586], ["Si", 0.75, 0.25, 0.2586], ["Si", 0.5, 0.5, 0.2586], ["Si", 0.75, 0.75, 0.2586], ["Si", 0.125, 0.375, 0.2155], ["Si", 0.375, 0.125, 0.2155], ["Si", 0.125, 0.875, 0.2155], ["Si", 0.375, 0.625, 0.2155], ["Si", 0.625, 0.375, 0.2155], ["Si", 0.875, 0.125, 0.2155], ["Si", 0.625, 0.875, 0.2155], ["Si", 0.875, 0.625, 0.2155], ["Si", 0.0, 0.25, 0.1724], ["Si", 0.25, 0.0, 0.1724], ["Si", 0.0, 0.75, 0.1724], ["Si", 0.25, 0.5, 0.1724], ["Si", 0.5, 0.25, 0.1724], ["Si", 0.75, 0.0, 0.1724], ["Si", 0.5, 0.75, 0.1724], ["Si", 0.75, 0.5, 0.1724], ["Si", 0.125, 0.125, 0.1293], ["Si", 0.375, 0.375, 0.1293], ["Si", 0.125, 0.625, 0.1293], ["Si", 0.375, 0.875, 0.1293], ["Si", 0.625, 0.125, 0.1293], ["Si", 0.875, 0.375, 0.1293], ["Si", 0.625, 0.625, 0.1293], ["Si", 0.875, 0.875, 0.1293], ["Si", 0.0032, 0.9956, 0.085], ["Si", 0.249, 0.251, 0.0857], ["Si", 0.0032, 0.498, 0.0863], ["Si", 0.2511, 0.7511, 0.0862], ["Si", 0.5027, 0.9946, 0.0866], ["Si", 0.7497, 0.248, 0.0864], ["Si", 0.4958, 0.5031, 0.0854], ["Si", 0.7518, 0.7495, 0.0852], ["Si", 0.1334, 0.3811, 0.0406], ["Si", 0.3694, 0.1149, 0.0458], ["Si", 0.1289, 0.8708, 0.0409], ["Si", 0.3716, 0.6289, 0.0407], ["Si", 0.6201, 0.3739, 0.0446], ["Si", 0.8735, 0.1178, 0.0426], ["Si", 0.6242, 0.8695, 0.0403], ["Si", 0.8823, 0.6268, 0.0439], ["Si", 0.9783, 0.2712, 0.0051], ["Si", 0.2705, 0.9813, 0.9969], ["Si", 0.0273, 0.7241, 0.9977], ["Si", 0.2322, 0.5321, 0.9934], ["Si", 0.5114, 0.2212, 0.0063], ["Si", 0.725, 0.0175, 0.9981], ["Si", 0.4745, 0.7717, 0.996], ["Si", 0.7652, 0.4862, 0.0048], ["La", 0.3492, 0.3463, 0.8246], ["La", 0.2577, 0.5225, 0.5016], ["O", 0.7598, 0.9809, 0.949], ["La", 0.7652, 0.3898, 0.521], ["O", 0.6492, 0.7022, 0.8615], ["La", 0.2239, 0.2781, 0.9295], ["O", 0.8213, 0.1907, 0.5358], ["O", 0.3639, 0.5246, 0.7312], ["La", 0.3052, 0.7667, 0.6089], ["La", 0.841, 0.1901, 0.6075], ["O", 0.4935, 0.1295, 0.7122], ["N", 0.641, 0.5704, 0.5728], ["O", 0.9206, 0.5814, 0.9002], ["O", 0.6781, 0.9182, 0.5466], ["O", 0.8995, 0.9486, 0.7968], ["O", 0.6254, 0.6323, 0.4447], ["La", 0.4274, 0.7326, 0.8823], ["O", 0.6724, 0.2328, 0.468], ["O", 0.4541, 0.8206, 0.561], ["O", 0.461, 0.9345, 0.8658], ["Hf", 0.92, 0.0241, 0.7372], ["O", 0.4732, 0.505, 0.8624], ["O", 0.895, 0.71, 0.5836], ["O", 0.8805, 0.4211, 0.7478], ["La", 0.8635, 0.3893, 0.9161], ["O", 0.1961, 0.3371, 0.7645], ["O", 0.214, 0.0467, 0.9543], ["O", 0.9975, 0.1824, 0.7709], ["O", 0.0815, 0.6306, 0.7463], ["N", 0.2027, 0.934, 0.6398], ["La", 0.0368, 0.4553, 0.8105], ["O", 0.1403, 0.6696, 0.6469], ["La", 0.6892, 0.3141, 0.7241], ["La", 0.852, 0.6264, 0.7235], ["Hf", 0.1137, 0.1009, 0.6385], ["N", 0.1274, 0.6272, 0.9716], ["N", 0.7215, 0.526, 0.9557], ["O", 0.6753, 0.0579, 0.6231], ["O", 0.2251, 0.809, 0.8869], ["O", 0.027, 0.5371, 0.4798], ["Hf", 0.5116, 0.4494, 0.5914], ["O", 0.6179, 0.1231, 0.9886], ["O", 0.2076, 0.7191, 0.4712], ["O", 0.1124, 0.6265, 0.8439], ["O", 0.9799, 0.0175, 0.6054], ["La", 0.7146, 0.8422, 0.8103], ["O", 0.554, 0.3071, 0.792], ["Hf", 0.7952, 0.5848, 0.6131], ["O", 0.8559, 0.3712, 0.8403], ["La", 0.6564, 0.9704, 0.6892], ["O", 0.0483, 0.0924, 0.8736], ["O", 0.8708, 0.8713, 0.7037], ["O", 0.1271, 0.1248, 0.447], ["O", 0.5699, 0.8506, 0.748], ["La", 0.0464, 0.7936, 0.8032], ["O", 0.3072, 0.4682, 0.9542], ["O", 0.1489, 0.652, 0.5534], ["La", 0.4668, 0.2112, 0.5035], ["La", 0.6001, 0.7304, 0.523], ["La", 0.0028, 0.3356, 0.6976], ["O", 0.3804, 0.8681, 0.4439], ["O", 0.0108, 0.2342, 0.9557], ["La", 0.5338, 0.0904, 0.7861], ["O", 0.8766, 0.4372, 0.5815], ["O", 0.7131, 0.6694, 0.6642], ["N", 0.9626, 0.7952, 0.9561], ["N", 0.7496, 0.1026, 0.7444], ["O", 0.0742, 0.2714, 0.6184], ["O", 0.9325, 0.5401, 0.6584], ["O", 0.9833, 0.1113, 0.683], ["O", 0.449, 0.2595, 0.9615], ["O", 0.5773, 0.3201, 0.5549], ["La", 0.9891, 0.9974, 0.9344], ["O", 0.5216, 0.7133, 0.9508], ["La", 0.0882, 0.4914, 0.605], ["O", 0.6643, 0.3058, 0.9015], ["O", 0.4686, 0.4878, 0.4777], ["La", 0.7699, 0.7259, 0.9267], ["Hf", 0.2119, 0.6034, 0.7038], ["O", 0.6895, 0.0526, 0.8453], ["La", 0.0068, 0.7401, 0.5096], ["N", 0.8574, 0.3819, 0.4491], ["Hf", 0.543, 0.9747, 0.5871], ["La", 0.5735, 0.1114, 0.9051], ["La", 0.8755, 0.1484, 0.8307], ["La", 0.5289, 0.6521, 0.7069], ["O", 0.6521, 0.5424, 0.7522], ["O", 0.1211, 0.9656, 0.7496], ["O", 0.3794, 0.8838, 0.9813], ["La", 0.5269, 0.4495, 0.9336], ["O", 0.978, 0.9502, 0.4756], ["O", 0.3469, 0.4932, 0.5702], ["O", 0.8563, 0.6881, 0.795], ["O", 0.9627, 0.8275, 0.8756], ["O", 0.379, 0.2006, 0.8827], ["La", 0.7705, 0.0326, 0.4939], ["Hf", 0.0684, 0.6988, 0.9032], ["La", 0.2619, 0.0198, 0.864], ["O", 0.4802, 0.9029, 0.6442], ["O", 0.3344, 0.739, 0.6906], ["La", 0.3323, 0.9551, 0.6988], ["O", 0.5103, 0.4306, 0.6551], ["N", 0.317, 0.1162, 0.7973], ["La", 0.6706, 0.4911, 0.8234], ["O", 0.2743, 0.2998, 0.4763], ["O", 0.1929, 0.4407, 0.6739], ["O", 0.5467, 0.0178, 0.4736], ["O", 0.4416, 0.0995, 0.5618], ["O", 0.8701, 0.3745, 0.9963], ["Hf", 0.1756, 0.1472, 0.7588], ["O", 0.1671, 0.3588, 0.8651], ["La", 0.9875, 0.83, 0.6394], ["O", 0.786, 0.7742, 0.476], ["O", 0.8056, 0.3078, 0.6678], ["O", 0.2233, 0.1603, 0.6948], ["La", 0.3673, 0.33, 0.7003]]}, "definitions": "The barrier for holes is the channel's valence edge less the insulator's, and that for electrons is the insulator's conduction edge less the channel's. By our own rule, the glass's valence edge passes over one filled level for every 20 anions, which in oxides usually puts it 0.2 to 0.7 eV under the highest, and with nitrogen can put it further. Its conduction edge passes over up to as many empty levels that are spread over fewer than ten atoms.", "run_times": ["r²SCAN and HSE06 on the channel's crystal in our DFT code (8 atoms): 26 s on 16 vCPUs (Intel Xeon).", "melt, quench and vibrations of the glass with PET-MAD, 6 runs (91 atoms): 1,690 to 2,629 s each on 4 vCPUs (AMD EPYC).", "r²SCAN relaxation of the glass in our DFT code, 6 runs (91 atoms): 607 to 926 s each on 16 vCPUs (AMD EPYC, Intel Xeon).", "levels of the glass in our DFT code, once with HSE06 and twice with dielectric-dependent PBE0, 6 runs (91 atoms): 350 to 591 s each on 16 vCPUs (AMD EPYC, Intel Xeon).", "melt and quench of the insulator on the channel with PET-MAD, 10 runs (204 atoms): 463 to 1,085 s each on 16 vCPUs (AMD EPYC, Intel Xeon).", "r²SCAN relaxation of the stack in our DFT code, 10 runs (204 atoms): 148 to 405 s each on 16 vCPUs (AMD EPYC, Intel Xeon)."]}